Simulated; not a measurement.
{"formula": "SiTe", "space_group": "P-3m1", "property": "Bader charges", "method": {"name": "r²SCAN+rVV10, with Bader's analysis of the density", "program": "our DFT code", "known_error": "In our tests on over 100 crystals, our DFT code's and VASP's mean charges of an element differed by 0.01 e in the median, and by about 0.3 e at most, in perchlorates, where our DFT code's match a calculation with all the electrons."}, "notes": ["A Bader charge is not an oxidation state: in a salt it's usually smaller, and in an alloy it also counts how the atoms share the space.", "Our own script averages the atoms' charges, and gives any maximum of the density on a bond between two like atoms of a non-metal or metalloid to those atoms.", "Electrons between the atoms, as in an electride, count as an atom's unless the density has a maximum there.", "The values leave out spin–orbit coupling."], "caution": "The crystal's structure or ground state is in some doubt; see the notes after the results.", "values": {"mean_charges_e": {"Si": 0.42, "Te": -0.42}, "mean_basin_volumes_Å3": {"Si": 16.0, "Te": 35.6}}, "structure": {"cell": {"a": 3.859, "c": 23.974}, "sites": [["Si", "2c", 0, 0, 0.1986], ["Si", "2d", "1/3", "2/3", 0.1347], ["Si", "2d", "1/3", "2/3", 0.4681], ["Te", "2c", 0, 0, 0.4066], ["Te", "2d", "1/3", "2/3", 0.7398], ["Te", "2d", "1/3", "2/3", 0.9269]], "relaxed_in": "r²SCAN+rVV10", "starting_structure": "a calculated one from the Alexandria database"}, "ground_state": {"method": "r²SCAN+rVV10", "program": "our DFT code", "energy_above_hull_meV_per_atom": 133, "magnetic_order": "none"}, "notes_on_the_results": {"notes": ["The remaining notes are on the crystal's structure and ground state.", "Another structure of this formula, one from Alexandria in space group Cmc2_1, lies 74 meV per atom below the crystal."]}, "run_times": {"this_property": ["Our DFT code, r²SCAN+rVV10 single point with Bader charges (12 atoms, 441 k-points): 14 s on 16 vCPUs (AMD EPYC)."]}}